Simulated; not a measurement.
{"formula": "Ni2RhCu", "space_group": "I4/mmm", "property": "Bader charges", "method": {"name": "r²SCAN, with Bader's analysis of the density", "program": "our DFT code", "known_error": "In our tests on over 100 crystals, our DFT code's and VASP's mean charges of an element differed by 0.01 e in the median, and by about 0.3 e at most, in perchlorates, where our DFT code's match a calculation with all the electrons."}, "notes": ["A Bader charge is not an oxidation state: in a salt it's usually smaller, and in an alloy it also counts how the atoms share the space.", "Our own script averages the atoms' charges, and gives any maximum of the density on a bond between two like atoms of a non-metal or metalloid to those atoms.", "Electrons between the atoms, as in an electride, count as an atom's unless the density has a maximum there.", "The remaining notes are on the crystal's structure and ground state.", "r²SCAN can give a metal moments that are too large, or that the real one lacks, and can choose the wrong order."], "caution": "The crystal's structure or ground state is in some doubt; see the notes after the results.", "structure": {"cell": {"a": 3.598, "c": 7.221}, "sites": [["Ni", "4d", 0, 0.5, 0.25], ["Rh", "2a", 0, 0, 0], ["Cu", "2b", 0, 0, 0.5]], "relaxed_in": "r²SCAN", "starting_structure": "a calculated one from the Alexandria database"}, "values": {"mean_charges_e": {"Ni": 0.1, "Rh": -0.31, "Cu": 0.11}, "mean_basin_volumes_Å3": {"Ni": 10.7, "Rh": 14.7, "Cu": 10.5}}, "ground_state": {"method": "r²SCAN", "program": "our DFT code", "energy_above_hull_meV_per_atom": 39, "magnetic_order": "ferromagnetic"}, "notes_on_the_results": {"notes": ["The remaining notes are on the crystal's structure and ground state.", "The ground state leaves out spin–orbit coupling, which is strong on Rh, and can change or remove the moments, and with them the order and any gap."]}, "run_times": {"this_property": ["Our DFT code, r²SCAN single point with Bader charges (4 atoms, 4,500 k-points, spin-polarised): 85 s on 4 vCPUs (AMD EPYC)."]}}